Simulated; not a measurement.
{"formula": "V2RuGe", "space_group": "Ama2", "property": "electric field gradients and quadrupole couplings", "method": {"name": "r²SCAN", "program": "dft", "known_error": "In our tests on 74 crystals, none a known magnet or with a U, 83 quadrupole couplings lay typically 10% from the measured ones, but small ones can be far off, and in four salts with nearly degenerate d orbitals Fe's Mössbauer splittings were mostly 1.6 to 3 times too large."}, "notes": ["The gradients are for atoms at rest. Vzz is the tensor's principal value of largest size. A coupling is the size of eQVzz/h, for the isotope's tabulated quadrupole moment Q (Stone, IAEA, INDC(NDS)-0833, 2021). A site's number counts its element's sites in the structure's order.", "The gradients are those of the magnetic state, whose order, uneven filling of the orbitals or slight distortion can give a site a gradient or an asymmetry that the structure's symmetry forbids. Where it makes a site's atoms differ, the largest is given. An NQR line leaves out the hyperfine field of that order, which would split it."], "caution": "Some of these results are doubtful; see the notes after them.", "structure": {"cell": {"a": 4.673, "b": 6.759, "c": 6.72}, "sites": [["V", "4a", 0, 0, 0], ["V", "4b", 0.25, 0.1169, 0.3761], ["Ru", "4b", 0.25, 0.3686, 0.1237], ["Ge", "4b", 0.25, 0.251, 0.7464]], "relaxed_in": "r²SCAN", "starting_structure": "a calculated one, made by putting other elements into a structure from the Materials Project or the Crystallography Open Database and relaxing it with the learned potential PET-OMat"}, "values": {"sites": {"V1": {"Vzz_1e21_V_per_m2": -0.29, "asymmetry": 0.68, "Vzz_axis": "at 14° to its shortest bond (to V)", "isotope": "51V", "quadrupole_coupling_size_MHz": 0.362, "highest_NQR_line_MHz": 0.074}, "V2": {"Vzz_1e21_V_per_m2": -0.94, "asymmetry": 0.57, "Vzz_axis": "at 37° to its shortest bond (to Ru)", "isotope": "51V", "quadrupole_coupling_size_MHz": 1.18, "highest_NQR_line_MHz": 0.245}, "Ru": {"Vzz_1e21_V_per_m2": 5.76, "asymmetry": 0.23, "isotope": "101Ru", "quadrupole_coupling_size_MHz": 64.0, "highest_NQR_line_MHz": 19.0}, "Ge": {"Vzz_1e21_V_per_m2": 2.18, "asymmetry": 0.64, "isotope": "73Ge", "quadrupole_coupling_size_MHz": 10.3, "highest_NQR_line_MHz": 1.67}}}, "ground_state": {"method": "r²SCAN", "program": "dft", "energy_above_hull_meV_per_atom": 14, "magnetic_order": "antiferromagnetic", "kind_of_order_is_decided_in_this_method": false}, "notes_on_the_results": {"notes": ["By Löwdin's projections, V1's d orbitals hold 4.06 electrons, and dxy + dx²−y² − (dxz + dyz)/2 − dz² is −0.25, with z along the axis of Vzz; V2's d orbitals hold 3.99 electrons, and dxy + dx²−y² − (dxz + dyz)/2 − dz² is +0.02, with z along the axis of Vzz. These counts move charge from anions to cations, so they compare only between sites with like neighbours, and to about 0.03 electron. A positive imbalance makes Vzz more positive, but uneven p orbitals, which aren't counted, often outweigh it.", "At Ru and Ge, a coarser mesh of k-points may change the gradient by up to a quarter, or by 0.04 × 10²¹ V/m² where it is small.", "The remaining notes are on the crystal's structure and ground state.", "The magnetic order is undecided, since the lowest states are too close to rank with confidence. DFT often gives a metal weak moments that the real one lacks, so this one's may not be real."]}, "run_times": {"this_property": ["r²SCAN single point with electric field gradients, 2 runs (8 atoms, spin-polarised): 2.9 min (1,764 k-points) and 5.8 min (3,456 k-points) on 16 vCPUs (AMD EPYC).", "r²SCAN single point (8 atoms, 864 k-points, spin-polarised): 97 s on 16 vCPUs (AMD EPYC).", "Together these used 2.8 vCPU-hours."]}}